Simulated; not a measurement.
{"formula": "Sr2CaNbO6", "space_group": "C2/m", "property": "electric field gradients and quadrupole couplings", "method": {"name": "r²SCAN", "program": "dft", "known_error": "In our tests on 74 crystals, none a known magnet or with a U, 83 quadrupole couplings lay typically 10% from the measured ones, but small ones can be far off, and in four salts with nearly degenerate d orbitals Fe's Mössbauer splittings were mostly 1.6 to 3 times too large."}, "notes": ["The gradients are for atoms at rest. Vzz is the tensor's principal value of largest size. A coupling is the size of eQVzz/h, for the isotope's tabulated quadrupole moment Q (Stone, IAEA, INDC(NDS)-0833, 2021). A site's number counts its element's sites in the structure's order.", "The gradients are those of the magnetic state, whose order, uneven filling of the orbitals or slight distortion can give a site a gradient or an asymmetry that the structure's symmetry forbids. Where it makes a site's atoms differ, the largest is given. An NQR line leaves out the hyperfine field of that order, which would split it.", "The remaining notes are on the crystal's structure and ground state.", "r²SCAN can give a metal moments that are too large, or that the real one lacks, and can choose the wrong order."], "caution": "Some of these results are doubtful; see the notes after them.", "structure": {"cell": {"a": 10.099, "b": 5.891, "c": 5.895, "beta": 124.73}, "sites": [["Sr", "4i", 0.2471, 0, 0.7287], ["Ca", "2a", 0, 0, 0], ["Nb", "2d", 0, 0.5, 0.5], ["O", "4i", 0.2719, 0, 0.1738], ["O", "8j", 0.0555, 0.2646, 0.3262]], "relaxed_in": "r²SCAN", "starting_structure": "a calculated one from the Alexandria database"}, "values": {"sites": {"Sr": {"Vzz_1e21_V_per_m2": -4.56, "asymmetry": 0.48, "isotope": "87Sr", "quadrupole_coupling_size_MHz": 33.6, "highest_NQR_line_MHz": 5.5}, "Ca": {"Vzz_1e21_V_per_m2": -1.38, "asymmetry": 0.44, "isotope": "43Ca", "quadrupole_coupling_size_MHz": 1.36, "highest_NQR_line_MHz": 0.286}, "Nb": {"Vzz_1e21_V_per_m2": -2.0, "asymmetry": 0.02, "Vzz_axis": "at 48° to its shortest bond (to O)", "isotope": "93Nb", "quadrupole_coupling_size_MHz": 15.5, "highest_NQR_line_MHz": 2.58}, "O1": {"Vzz_1e21_V_per_m2": 4.67, "asymmetry": 0.54, "isotope": "17O", "quadrupole_coupling_size_MHz": 2.89, "highest_NQR_line_MHz": 0.824}, "O2": {"Vzz_1e21_V_per_m2": 3.03, "asymmetry": 0.93, "isotope": "17O", "quadrupole_coupling_size_MHz": 1.88, "highest_NQR_line_MHz": 0.502}}}, "ground_state": {"method": "r²SCAN", "program": "dft", "energy_above_hull_meV_per_atom": 109, "magnetic_order": "ferromagnetic"}, "notes_on_the_results": {"notes": ["By Löwdin's projections, Nb's d orbitals hold 3.05 electrons, and dxy + dx²−y² − (dxz + dyz)/2 − dz² is −0.01, with z along the axis of Vzz. These counts move charge from anions to cations, so they compare only between sites with like neighbours, and to about 0.03 electron. A positive imbalance makes Vzz more positive, but uneven p orbitals, which aren't counted, often outweigh it.", "At Sr, Ca, O1 and O2, a coarser mesh of k-points may change the gradient by up to a quarter, or by 0.04 × 10²¹ V/m² where it is small.", "Where the asymmetry is near 1, Vzz's sign and axis say little.", "The remaining notes are on the crystal's structure and ground state.", "The crystal's carriers and moments are those of holes in its anions' p bands. A functional without exact exchange spreads such holes too far, and so can a hybrid on the same symmetric structure. A real crystal would probably trap them, on single anions or in bonds between two, and not be a magnetic metal."]}, "run_times": {"this_property": ["r²SCAN single point with electric field gradients, 2 runs (10 atoms, spin-polarised): 54 s (11×11×11 k-mesh) and 97 s (14×14×14 k-mesh) on 16 vCPUs (AMD EPYC).", "r²SCAN single point (10 atoms, 576 k-points, spin-polarised): 30 s on 16 vCPUs (AMD EPYC).", "Together these used 48 vCPU-minutes."]}}